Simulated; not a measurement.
{"material": "amorphous Hf₀.₉Al₀.₁O₁.₁₉N₀.₅₁ on GaP", "family": "amorphous insulators on silicon, germanium and other cubic channels", "design": {"channel": "GaP", "host": "Hf", "guest": "Al", "share": 0.1, "nitrogen": 0.3}, "what": "one cell of amorphous Hf₀.₉Al₀.₁O₁.₁₉N₀.₅₁", "formula": "Al4Hf35N20O46", "method": "Quenched from the melt with the learned potential PET-MAD, which also gave the vibrations, and relaxed with its cell in r²SCAN (our DFT code). The gap with vibrations is from one snapshot, so its difference from the gap at rest is noisy. A gap is at Γ. It passes over one filled level for every 20 anions, and up to as many empty ones that are spread over fewer than ten atoms. The optical permittivity is from r²SCAN in VASP.", "check_against_measurements": {"summary": "This method failed its check, against internal photoemission from one group on 12 channels and photoemission from seven groups on silicon. Between channels, a change in the insulator's conduction edge over the channel's valence edge was 0.68 eV off (root mean square), where 0.5 was allowed and predicting no change gives 0.70. A change of insulator was 0.69 eV off for electrons, against 0.64, and 0.87 for holes, against 0.92. Without silica, both were about twice as far off as predicting no change. Against internal photoemission, the conduction edges of insulators other than silica lay 0.5 eV too low on silicon, on average, and 0.5 eV too high on germanium. Barriers for holes were 0.7 eV too high on average, and Al₂O₃'s and HfO₂'s on silicon 0.9 to 2.3 eV too high. Nine of the alloy channels weren't compared, SiGe among them. The channel's gap, which the barrier for electrons subtracts, is unchecked, as are the density, the permittivity and the bonds.", "properties": {}}, "caveats": ["By our own rule, a cell is partly crystallised if its cations' strongest Bragg peak is over half a perfect crystal's. Glassy ones have 0.15 to 0.4 of it, and some lie between.", "The hybrid's gaps of these glasses can miss those of real films by about 2 eV either way. Silica's is 9.9 eV against a measured 8.9 (Afanas'ev and Stesmans, 2000)."], "quench_ps": 14.1, "partly_crystallised": false, "density_g_cm3": 9.102, "optical_permittivity_zz": 4.974, "gap_ev": {"r2scan": 3.285, "hse06": 4.131, "dielectric_dependent_pbe0": 4.48, "dielectric_dependent_pbe0_with_vibrations": 4.331}, "cations": {"Al": {"anions_around": 4.0, "median_bond_angstrom": 1.781}, "Hf": {"anions_around": 6.2, "median_bond_angstrom": 2.146}}, "largest_force_left_ev_angstrom": 0.054, "structure_from_learned_potential": {"lattice_angstrom": [[11.06, 0.0, 0.0], [0.0, 11.06, 0.0], [0.0, 0.0, 11.06]], "sites_fractional": [["O", 0.8244, 0.3977, 0.7018], ["O", 0.2245, 0.3394, 0.8719], ["O", 0.5605, 0.8987, 0.0576], ["O", 0.7782, 0.2329, 0.4896], ["N", 0.5572, 0.0323, 0.83], ["N", 0.5374, 0.8361, 0.6814], ["Hf", 0.5092, 0.7343, 0.156], ["Hf", 0.5899, 0.0265, 0.6374], ["Hf", 0.8642, 0.0161, 0.2326], ["O", 0.493, 0.3419, 0.6948], ["Hf", 0.1038, 0.4634, 0.7747], ["O", 0.6858, 0.7067, 0.1548], ["N", 0.9848, 0.4094, 0.9232], ["Hf", 0.3063, 0.4906, 0.2468], ["Hf", 0.8664, 0.5539, 0.5917], ["O", 0.2929, 0.3151, 0.5132], ["Hf", 0.1996, 0.9399, 0.7592], ["O", 0.2646, 0.8212, 0.1563], ["N", 0.7653, 0.9834, 0.6639], ["O", 0.7722, 0.0159, 0.0464], ["Hf", 0.5869, 0.0927, 0.1055], ["Hf", 0.4922, 0.863, 0.8754], ["Hf", 0.7164, 0.7863, 0.7253], ["O", 0.706, 0.4676, 0.5039], ["N", 0.9427, 0.4142, 0.4654], ["N", 0.4359, 0.6773, 0.9926], ["Hf", 0.489, 0.7907, 0.5013], ["O", 0.1368, 0.3923, 0.2753], ["O", 0.2274, 0.5865, 0.3873], ["N", 0.0481, 0.6252, 0.1803], ["Al", 0.2987, 0.6454, 0.746], ["O", 0.8271, 0.7521, 0.5712], ["O", 0.4953, 0.3891, 0.4441], ["N", 0.8675, 0.6563, 0.9813], ["Hf", 0.6269, 0.3011, 0.5645], ["N", 0.5339, 0.1547, 0.4907], ["Hf", 0.3879, 0.4507, 0.5949], ["N", 0.9144, 0.1889, 0.2717], ["O", 0.6848, 0.0287, 0.2585], ["Al", 0.7929, 0.7688, 0.4145], ["N", 0.0042, 0.1012, 0.5502], ["O", 0.7306, 0.6044, 0.7258], ["O", 0.0546, 0.0058, 0.1938], ["Hf", 0.039, 0.5341, 0.3596], ["Hf", 0.5339, 0.2324, 0.854], ["Hf", 0.3195, 0.2958, 0.0282], ["Al", 0.5747, 0.0446, 0.3696], ["N", 0.4468, 0.0648, 0.2626], ["O", 0.2598, 0.7704, 0.6606], ["N", 0.3808, 0.3283, 0.2072], ["Hf", 0.3081, 0.9406, 0.3056], ["O", 0.3274, 0.8738, 0.4742], ["Hf", 0.979, 0.7483, 0.8585], ["Hf", 0.0719, 0.2238, 0.8855], ["O", 0.9048, 0.1692, 0.8093], ["O", 0.2716, 0.0612, 0.6537], ["O", 0.2438, 0.5128, 0.0781], ["O", 0.1905, 0.6195, 0.8605], ["N", 0.082, 0.297, 0.6883], ["O", 0.0343, 0.643, 0.5121], ["O", 0.1326, 0.8343, 0.3569], ["O", 0.4377, 0.5717, 0.7622], ["Hf", 0.7652, 0.0632, 0.851], ["Hf", 0.2557, 0.7027, 0.0102], ["O", 0.7054, 0.47, 0.2538], ["O", 0.6231, 0.2515, 0.1908], ["O", 0.4486, 0.6086, 0.5087], ["O", 0.2331, 0.5313, 0.648], ["Hf", 0.5667, 0.4074, 0.1266], ["O", 0.9158, 0.4365, 0.1978], ["Hf", 0.8242, 0.5075, 0.8656], ["Hf", 0.0955, 0.1811, 0.2426], ["N", 0.8393, 0.8725, 0.8572], ["Hf", 0.1896, 0.7294, 0.4936], ["O", 0.6364, 0.7518, 0.8903], ["O", 0.8675, 0.6446, 0.3479], ["O", 0.6684, 0.1953, 0.7133], ["O", 0.4304, 0.1543, 0.9987], ["Hf", 0.0654, 0.437, 0.0895], ["O", 0.0913, 0.8042, 0.9904], ["N", 0.9669, 0.5912, 0.7495], ["Hf", 0.8282, 0.336, 0.3431], ["N", 0.1287, 0.2521, 0.0731], ["Hf", 0.5895, 0.5421, 0.385], ["O", 0.0417, 0.8664, 0.6977], ["O", 0.3092, 0.8478, 0.8776], ["O", 0.6731, 0.2029, 0.9581], ["O", 0.4526, 0.8156, 0.3048], ["O", 0.864, 0.9125, 0.3954], ["Hf", 0.9209, 0.9452, 0.576], ["Hf", 0.9113, 0.2477, 0.6324], ["Hf", 0.7537, 0.8255, 0.0187], ["Hf", 0.393, 0.222, 0.3653], ["O", 0.8843, 0.8311, 0.1627], ["Al", 0.51, 0.5461, 0.9064], ["O", 0.1361, 0.0588, 0.872], ["O", 0.6027, 0.9301, 0.4729], ["N", 0.228, 0.1241, 0.3712], ["O", 0.6634, 0.5003, 0.9718], ["Hf", 0.1753, 0.1758, 0.5586], ["Hf", 0.0687, 0.8119, 0.1808], ["O", 0.643, 0.7125, 0.4144], ["Hf", 0.8452, 0.6082, 0.1665], ["N", 0.467, 0.3891, 0.9598], ["N", 0.4803, 0.5573, 0.2265]]}, "structure_after_r2scan": {"lattice_angstrom": [[11.417, -0.111, 0.021], [-0.111, 11.009, -0.135], [0.021, -0.135, 10.702]], "sites_fractional": [["O", 0.8148, 0.3876, 0.6937], ["O", 0.2133, 0.3543, 0.8818], ["O", 0.5684, 0.8937, 0.0689], ["O", 0.7823, 0.2263, 0.4859], ["N", 0.5781, 0.0316, 0.8561], ["N", 0.537, 0.8383, 0.6875], ["Hf", 0.5196, 0.7273, 0.1619], ["Hf", 0.5916, 0.0245, 0.6408], ["Hf", 0.8575, 0.022, 0.2276], ["O", 0.5066, 0.3414, 0.7037], ["Hf", 0.1081, 0.4652, 0.7694], ["O", 0.6935, 0.7085, 0.164], ["N", 0.9826, 0.4111, 0.9229], ["Hf", 0.3108, 0.5037, 0.2552], ["Hf", 0.8685, 0.5575, 0.5809], ["O", 0.3077, 0.3051, 0.5134], ["Hf", 0.2051, 0.9401, 0.763], ["O", 0.2467, 0.8349, 0.1554], ["N", 0.7629, 0.9797, 0.6567], ["O", 0.7741, 0.0206, 0.0403], ["Hf", 0.5778, 0.0851, 0.1073], ["Hf", 0.4964, 0.8605, 0.8808], ["Hf", 0.7136, 0.7832, 0.7183], ["O", 0.7188, 0.458, 0.488], ["N", 0.9489, 0.4079, 0.4691], ["N", 0.4369, 0.6836, 0.9934], ["Hf", 0.4654, 0.7857, 0.5072], ["O", 0.1459, 0.4016, 0.2803], ["O", 0.2209, 0.6125, 0.3844], ["N", 0.0341, 0.6309, 0.1854], ["Al", 0.3059, 0.6347, 0.7381], ["O", 0.8357, 0.756, 0.5717], ["O", 0.5103, 0.3836, 0.4503], ["N", 0.8598, 0.655, 0.9777], ["Hf", 0.6412, 0.3003, 0.573], ["N", 0.5437, 0.1533, 0.4994], ["Hf", 0.4014, 0.4415, 0.5992], ["N", 0.9128, 0.1933, 0.267], ["O", 0.6837, 0.0323, 0.2585], ["Al", 0.7835, 0.768, 0.4155], ["N", 0.0105, 0.1012, 0.538], ["O", 0.7361, 0.6024, 0.7165], ["O", 0.0431, 0.0121, 0.1881], ["Hf", 0.0455, 0.5361, 0.358], ["Hf", 0.5386, 0.2355, 0.865], ["Hf", 0.3144, 0.2902, 0.0279], ["Al", 0.5741, 0.0429, 0.3716], ["N", 0.4481, 0.0529, 0.2615], ["O", 0.2917, 0.7619, 0.6503], ["N", 0.3709, 0.3336, 0.2066], ["Hf", 0.3037, 0.9463, 0.3033], ["O", 0.3167, 0.8832, 0.4733], ["Hf", 0.9718, 0.7394, 0.8579], ["Hf", 0.0651, 0.2259, 0.881], ["O", 0.9049, 0.1738, 0.8033], ["O", 0.2759, 0.0639, 0.6605], ["O", 0.241, 0.5383, 0.0909], ["O", 0.1965, 0.6261, 0.8533], ["N", 0.0899, 0.2943, 0.685], ["O", 0.0317, 0.6414, 0.5154], ["O", 0.1145, 0.8497, 0.3625], ["O", 0.4409, 0.5678, 0.7598], ["Hf", 0.7746, 0.0591, 0.8442], ["Hf", 0.2607, 0.7157, 0.0075], ["O", 0.709, 0.4607, 0.2365], ["O", 0.5815, 0.2425, 0.2337], ["O", 0.4515, 0.597, 0.5018], ["O", 0.243, 0.5147, 0.6451], ["Hf", 0.5637, 0.388, 0.1269], ["O", 0.9257, 0.4356, 0.203], ["Hf", 0.8193, 0.4974, 0.8578], ["Hf", 0.0906, 0.1817, 0.2446], ["N", 0.8438, 0.8703, 0.8471], ["Hf", 0.1696, 0.7539, 0.5043], ["O", 0.64, 0.7516, 0.8891], ["O", 0.8531, 0.6352, 0.3597], ["O", 0.67, 0.1914, 0.7282], ["O", 0.4215, 0.1505, 0.9945], ["Hf", 0.0714, 0.4406, 0.0875], ["O", 0.0904, 0.8003, 0.9825], ["N", 0.9658, 0.5824, 0.746], ["Hf", 0.8277, 0.3399, 0.3402], ["N", 0.1243, 0.2536, 0.0737], ["Hf", 0.5953, 0.5389, 0.385], ["O", 0.0702, 0.859, 0.6592], ["O", 0.3162, 0.8618, 0.8845], ["O", 0.6495, 0.2389, 0.0056], ["O", 0.4369, 0.7985, 0.3046], ["O", 0.8515, 0.9145, 0.3943], ["Hf", 0.9236, 0.9464, 0.5695], ["Hf", 0.9239, 0.2571, 0.6111], ["Hf", 0.755, 0.8243, 0.0184], ["Hf", 0.4086, 0.2239, 0.3576], ["O", 0.8836, 0.8359, 0.1587], ["Al", 0.5073, 0.5428, 0.9084], ["O", 0.1232, 0.056, 0.866], ["O", 0.5797, 0.9239, 0.4724], ["N", 0.2332, 0.1239, 0.3617], ["O", 0.6564, 0.4948, 0.9518], ["Hf", 0.1845, 0.1708, 0.5546], ["Hf", 0.0609, 0.8197, 0.1795], ["O", 0.6377, 0.7118, 0.4312], ["Hf", 0.845, 0.6025, 0.1687], ["N", 0.4555, 0.3892, 0.9621], ["N", 0.4904, 0.5489, 0.224]]}, "run_times": ["r²SCAN and HSE06 on the channel's crystal in our DFT code (8 atoms): 15 s on 16 vCPUs (AMD EPYC).", "melt, quench and vibrations of the glass with PET-MAD, 6 runs (105 atoms): 884 to 3,028 s each on 4 vCPUs (AMD EPYC, Intel Xeon).", "r²SCAN relaxation of the glass in our DFT code, 6 runs (105 atoms): 165 to 512 s each on 16 vCPUs (AMD EPYC, Intel Xeon).", "levels of the glass in our DFT code, once with HSE06 and twice with dielectric-dependent PBE0, 6 runs (105 atoms): 536 to 952 s each on 16 vCPUs (AMD EPYC, Intel Xeon).", "melt and quench of the insulator on the channel with PET-MAD, 10 runs (225 atoms): 927 to 1,206 s each on 16 vCPUs (AMD EPYC).", "r²SCAN relaxation of the stack in our DFT code, 10 runs (225 atoms): 258 to 734 s each on 16 vCPUs (AMD EPYC, Intel Xeon)."]}